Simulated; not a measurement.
{"formula": "C5H6O4S3", "space_group": "C2/c", "property": "refractive index and optical absorption", "method": {"name": "r²SCAN+rVV10 by independent particles, moved to HSE06's gap, without excitons, local fields, phonons or spin–orbit coupling", "program": "dft", "known_error": "In our tests on three crystals of molecules or rare-gas atoms the refractive index was 6 to 9% too high, partly because their relaxed cells are denser than the measured ones."}, "notes": ["Local fields, which are strong in a molecule or a molecular ion, would lower the index most along its bonds, and can halve the birefringence, though they hardly changed a carbonate's.", "The onsets rest on HSE06's gap, which is too narrow in such crystals, and leave out excitons, which lower a real edge and so take back much of that error, or reverse it. In our two tests, that gap lay 0.3 and 0.4 eV above the measured edge of absorption.", "Coordinates of k are in the reciprocal axes of the conventional cell.", "The remaining notes are on the crystal's structure and ground state.", "In a crystal of molecules, the gap in r²SCAN+rVV10 was typically 35 to 45% narrower than by G₀W₀ in our tests."], "structure": {"cell": {"a": 18.458, "b": 5.921, "c": 7.39, "beta": 92.58}, "sites": [["C", "4e", 0, 0.1848, 0.25], ["C", "8f", 0.1355, 0.2205, 0.119], ["C", "8f", 0.1697, 0.3496, 0.2772], ["H", "8f", 0.1105, 0.3352, 0.0188], ["H", "8f", 0.1778, 0.1236, 0.0546], ["H", "8f", 0.1919, 0.406, 0.6109], ["O", "8f", 0.1715, 0.2764, 0.4323], ["O", "8f", 0.2014, 0.4589, 0.7404], ["S", "4e", 0, 0.4619, 0.25], ["S", "8f", 0.0708, 0.0136, 0.1831]], "relaxed_in": "r²SCAN+rVV10", "starting_structure": "a measured one from the Crystallography Open Database"}, "values": {"refractive_index_at_long_wavelengths": 1.89, "electronic_permittivity": 3.58, "refractive_index_at_589_nm": 1.97, "refractive_index_at_589_nm_by_polarisation": {"at 31° from c": 1.76, "at 28° from a": 2.0, "along b": 2.13}, "birefringence_at_long_wavelengths": 0.296, "birefringence_at_589_nm": 0.378, "abbe_number": 14, "onset_of_direct_absorption_at_1_per_μm_eV": 3.37, "onset_above_band_gap_eV": 0.14, "onset_of_direct_absorption_at_10_per_μm_eV": 3.39, "direct_absorption_at_589_nm_per_μm": 0, "efficiency_of_an_ideal_solar_cell_0.5_μm_thick_by_direct_absorption_percent": 1.8}, "ground_state": {"method": "r²SCAN+rVV10", "program": "dft", "energy_above_hull_meV_per_atom": 157, "magnetic_order": "none"}, "notes_on_the_results": {"notes": ["Every transition is moved up by 0.70 eV, which makes the least direct gap 3.37 eV, as in HSE06. The band gap in HSE06 is 3.23 eV, and without phonons nothing is absorbed between the two.", "The transition across r²SCAN+rVV10's least direct gap, at a point near k = (1, 0.06, 0), is weak: its Kane energy 2|p|²/m is 0.93 eV, as a mean over polarisations. No transition at that point up to 3.0 eV higher has a mean Kane energy of 1 eV. But absorption is strong just above that gap, so the transition across the least direct gap doesn't describe the edge.", "Some polarisation reaches 1 per μm at 3.37 eV, and at 3.76 eV all of them do, a spread of 0.39 eV. The first polarisation lies along b and the last at 17° from a, 90° apart.", "Up to 10 eV, the mean ε₂, smoothed by 0.1 eV, has peaks of 3.6 at 4.2 eV, 2.3 at 6.9 eV and 3.3 at 7.9 eV.", "The remaining notes are on the crystal's structure and ground state.", "Its volume ends 5% smaller than in the measured structure from which it began. The calculation leaves out thermal and zero-point expansion."]}, "run_times": {"this_property": ["HSE06 single point with band energies (36 atoms, 30 k-points, bands at 6 k-points): 23 s on 16 vCPUs (AMD EPYC).", "r²SCAN+rVV10 single point with independent-particle optics (36 atoms, 50 k-points, 162 bands, k·p interpolation between the k-points): 20 s on 16 vCPUs (AMD EPYC).", "r²SCAN+rVV10 single point with independent-particle optics (36 atoms, 50 k-points, 1 k-point for the optics, 53 empty bands): 14 s on 16 vCPUs (AMD EPYC).", "Together these used 15 vCPU-minutes."]}}